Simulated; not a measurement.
{"formula": "Ag3TiF7", "space_group": "R3m", "property": "electronic permittivity and Born charges", "method": {"name": "HSE06 perturbation theory, with the ions held, on the structure from r²SCAN", "program": "dft", "known_error": "In our tests of HSE06 on 19 crystals without moments, the electronic permittivity was typically 2% from the measured one, and at worst 35% too low."}, "notes": ["The indices and the reflectance, at normal incidence, hold well below the gap and above the vibrations, and the polarisability is by Clausius and Mossotti's relation. A single permittivity is a mean over directions, and the single index and the reflectance follow from the mean electronic permittivity. The principal indices are listed lowest first, and the birefringence is their spread.", "Tensors have x along a and y in the plane of a and b, and a Born tensor is that of the atom at its site's listed position, with a row for each direction of the field. An element's sites are numbered in the structure's order.", "The structure's stability wasn't tested in HSE06.", "The remaining notes are on the crystal's structure and ground state.", "r²SCAN puts Cu's and Ag's filled d levels too high, so such a compound's gap is typically 1 to 2 eV too narrow, and can close."], "values": {"electronic_permittivity": 3.05, "refractive_index": 1.75, "principal_refractive_indices": [1.723, 1.757, 1.757], "birefringence": 0.034, "reflectance_below_the_gap": 0.074, "electronic_polarisability_Å3_per_formula_unit": 14.1, "electronic_permittivity_tensor": [[3.09, 0, 0], [0, 3.09, 0], [0, 0, 2.97]], "born_charges_e": [{"site": "Ag", "mean": 1.45, "tensor": [[1.25, 0.23, 0.19], [0.23, 1.52, -0.11], [0.19, -0.11, 1.56]]}, {"site": "Ti", "mean": 4.51, "tensor": [[4.52, 0, 0], [0, 4.52, 0], [0, 0, 4.49]]}, {"site": "F1", "mean": -1.19, "tensor": [[-0.87, 0, 0], [0, -0.87, 0], [0, 0, -1.84]]}, {"site": "F2", "mean": -1.29, "tensor": [[-1.41, 0.37, -0.3], [0.37, -0.98, 0.17], [-0.4, 0.23, -1.48]]}, {"site": "F3", "mean": -1.26, "tensor": [[-1.63, 0.38, -0.32], [0.38, -1.19, 0.18], [-0.35, 0.2, -0.97]]}]}, "structure": {"cell": {"a": 7.198, "c": 9.718}, "sites": [["Ag", "9b", 0.1387, 0.8613, 0], ["Ti", "3a", 0, 0, 0.6222], ["F", "3a", 0, 0, 0.4251], ["F", "9b", 0.1188, 0.8812, 0.7574], ["F", "9b", 0.1834, 0.8166, 0.2424]], "relaxed_in": "r²SCAN", "starting_structure": "a calculated one from the Alexandria database"}, "ground_state": {"method": "r²SCAN", "program": "dft", "energy_above_hull_meV_per_atom": 31, "magnetic_order": "none"}, "run_times": {"this_property": ["HSE06 single point (11 atoms, 32 k-points): 12 s on 16 vCPUs (Intel Xeon).", "HSE06 DFPT permittivity and Born charges with their ground state (11 atoms, 32 k-points, further k-points of its own for the field's response): 47 s on 16 vCPUs (Intel Xeon).", "Together these used 16 vCPU-minutes."]}}